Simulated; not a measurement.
{"material": "amorphous Ti₀.₈Ta₀.₂O₂.₁ on InSb", "family": "amorphous insulators on silicon, germanium and other cubic channels", "design": {"channel": "InSb", "host": "Ti", "guest": "Ta", "share": 0.2, "nitrogen": 0}, "what": "one periodic stack of amorphous Ti₀.₈Ta₀.₂O₂.₁ and InSb(001), with two interfaces", "formula": "In48Ta12Ti48O138Sb40", "method": "A stack is periodic, with two abrupt interfaces on InSb(001), and has no native oxide, interlayer, hydrogen or fixed charge. Both of the channel's faces end in In. The insulator has just enough extra anions to take the electrons of the faces' cut bonds. The insulator was melted and quenched between the faces by the learned potential PET-MAD, with every mass set to 25 u, under restraints that keep the channel whole, its back bonds free of anions, the anions apart and the film unpolarised. Then r²SCAN relaxed it for up to about eight steps at one k-point, with the channel's inner planes held, and lined up the two sides by the potentials at their atoms. The insulator's edges are medians over 6 cells of the glass alone, which PET-MAD quenched and r²SCAN relaxed. They are from PBE0 with 1/ε∞ of exact exchange, in one snapshot of PET-MAD's zero-point and 300 K vibrations. The channel's edges are HSE06's at r²SCAN's lattice, with the valence edge raised as spin–orbit coupling raises r²SCAN's. The code is our DFT code, but for the channel's lattice and spin–orbit shift and the glass's ε∞, which are VASP's.", "check_against_measurements": {"summary": "This method failed its check, against internal photoemission from one group on 12 channels and photoemission from seven groups on silicon. Between channels, a change in the insulator's conduction edge over the channel's valence edge was 0.68 eV off (root mean square), where 0.5 was allowed and predicting no change gives 0.70. A change of insulator was 0.69 eV off for electrons, against 0.64, and 0.87 for holes, against 0.92. Without silica, both were about twice as far off as predicting no change. Against internal photoemission, the conduction edges of insulators other than silica lay 0.5 eV too low on silicon, on average, and 0.5 eV too high on germanium. Barriers for holes were 0.7 eV too high on average, and Al₂O₃'s and HfO₂'s on silicon 0.9 to 2.3 eV too high. Nine of the alloy channels weren't compared, SiGe among them. The channel's gap, which the barrier for electrons subtracts, is unchecked, as are the density, the permittivity and the bonds.", "properties": {}}, "caveats": ["The potential feels no long-range field, and it sets where the ions near the interface end up, and so the interface's dipole. Melting eight pairs again in r²SCAN moved their mean barriers by up to 0.7 eV, and the standard errors leave that out.", "A stack has a gap if r²SCAN gives it over 0.3 eV at its one k-point. The others are averaged in, and the mean is unsound if they are the majority.", "By our own rule, a cell is partly crystallised if its cations' strongest Bragg peak is over half a perfect crystal's. Glassy ones have 0.15 to 0.4 of it, and some lie between.", "The hybrid's gaps of these glasses can miss those of real films by about 2 eV either way. Silica's is 9.9 eV against a measured 8.9 (Afanas'ev and Stesmans, 2000)."], "caution": "Some of these results are doubtful; see the notes after them.", "this_stack": {"electron_barrier_ev": 1.82, "hole_barrier_ev": 3.028, "r2scan_gap_at_one_k_point_ev": 1.0}, "mean_of_all_stacks": {"electron_barrier_ev": 1.796, "hole_barrier_ev": 3.053, "percent_with_a_gap": 100.0}, "partly_crystallised": false, "strongest_bragg_peak_of_the_cations": 0.17, "mean_atom_of_the_channel_faces": {"bonds_to_insulator_anions": 2.625, "bonds_to_insulator_cations": 0.5, "bonds_along_the_face": 0.0, "share_with_under_four_bonds": 0.0}, "largest_force_left_ev_angstrom": 0.292, "quench_ps": 14.1, "structure_from_learned_potential": {"lattice_angstrom": [[13.113, 0.0, 0.0], [0.0, 13.113, 0.0], [0.0, 0.0, 34.694]], "sites_fractional": [["In", 0.9831, 0.9621, 0.4728], ["In", 0.2815, 0.2603, 0.4873], ["In", 0.0097, 0.5064, 0.4847], ["In", 0.26, 0.7614, 0.4696], ["In", 0.4628, 0.9721, 0.479], ["In", 0.7545, 0.2291, 0.4875], ["In", 0.4903, 0.4797, 0.4582], ["In", 0.7544, 0.724, 0.4491], ["Sb", 0.133, 0.3725, 0.4361], ["Sb", 0.3779, 0.1292, 0.4292], ["Sb", 0.1233, 0.8704, 0.4214], ["Sb", 0.3704, 0.626, 0.4211], ["Sb", 0.6383, 0.352, 0.4279], ["Sb", 0.8808, 0.1243, 0.4321], ["Sb", 0.6167, 0.8782, 0.4275], ["Sb", 0.8993, 0.6001, 0.4183], ["In", 0.006, 0.2569, 0.382], ["In", 0.2543, 0.0046, 0.3796], ["In", 0.9984, 0.7476, 0.3755], ["In", 0.2403, 0.4933, 0.3795], ["In", 0.5008, 0.2453, 0.3787], ["In", 0.7484, 0.004, 0.3812], ["In", 0.5011, 0.7529, 0.3776], ["In", 0.7472, 0.4926, 0.3787], ["Sb", 0.125, 0.125, 0.3307], ["Sb", 0.375, 0.375, 0.3307], ["Sb", 0.125, 0.625, 0.3307], ["Sb", 0.375, 0.875, 0.3307], ["Sb", 0.625, 0.125, 0.3307], ["Sb", 0.875, 0.375, 0.3307], ["Sb", 0.625, 0.625, 0.3307], ["Sb", 0.875, 0.875, 0.3307], ["In", 0.0, 0.0, 0.2835], ["In", 0.25, 0.25, 0.2835], ["In", 0.0, 0.5, 0.2835], ["In", 0.25, 0.75, 0.2835], ["In", 0.5, 0.0, 0.2835], ["In", 0.75, 0.25, 0.2835], ["In", 0.5, 0.5, 0.2835], ["In", 0.75, 0.75, 0.2835], ["Sb", 0.125, 0.375, 0.2362], ["Sb", 0.375, 0.125, 0.2362], ["Sb", 0.125, 0.875, 0.2362], ["Sb", 0.375, 0.625, 0.2362], ["Sb", 0.625, 0.375, 0.2362], ["Sb", 0.875, 0.125, 0.2362], ["Sb", 0.625, 0.875, 0.2362], ["Sb", 0.875, 0.625, 0.2362], ["In", 0.0, 0.25, 0.189], ["In", 0.25, 0.0, 0.189], ["In", 0.0, 0.75, 0.189], ["In", 0.25, 0.5, 0.189], ["In", 0.5, 0.25, 0.189], ["In", 0.75, 0.0, 0.189], ["In", 0.5, 0.75, 0.189], ["In", 0.75, 0.5, 0.189], ["Sb", 0.125, 0.125, 0.1417], ["Sb", 0.375, 0.375, 0.1417], ["Sb", 0.125, 0.625, 0.1417], ["Sb", 0.375, 0.875, 0.1417], ["Sb", 0.625, 0.125, 0.1417], ["Sb", 0.875, 0.375, 0.1417], ["Sb", 0.625, 0.625, 0.1417], ["Sb", 0.875, 0.875, 0.1417], ["In", 0.9823, 0.0164, 0.095], ["In", 0.2469, 0.2548, 0.0933], ["In", 0.0004, 0.4977, 0.0982], ["In", 0.2308, 0.7722, 0.0979], ["In", 0.4976, 0.9985, 0.0922], ["In", 0.7418, 0.2569, 0.0912], ["In", 0.511, 0.489, 0.0945], ["In", 0.7356, 0.7625, 0.0932], ["Sb", 0.1135, 0.3774, 0.0483], ["Sb", 0.3729, 0.1297, 0.0447], ["Sb", 0.1159, 0.9031, 0.0516], ["Sb", 0.3696, 0.6316, 0.0657], ["Sb", 0.6337, 0.3859, 0.0375], ["Sb", 0.8508, 0.1233, 0.0401], ["Sb", 0.5968, 0.8614, 0.0399], ["Sb", 0.87, 0.6233, 0.0563], ["In", 0.9814, 0.2586, 0.9992], ["In", 0.2209, 0.0379, 0.9967], ["In", 0.007, 0.7437, 0.0148], ["In", 0.2169, 0.5496, 0.021], ["In", 0.5116, 0.2376, 0.996], ["In", 0.7047, 0.0018, 0.9928], ["In", 0.4489, 0.7086, 0.9988], ["In", 0.7961, 0.5103, 0.9928], ["O", 0.8911, 0.0768, 0.6841], ["O", 0.2832, 0.74, 0.6002], ["Ta", 0.2845, 0.9594, 0.8106], ["O", 0.5457, 0.6103, 0.8742], ["Ta", 0.7382, 0.3787, 0.7033], ["O", 0.6396, 0.2736, 0.7089], ["O", 0.1238, 0.759, 0.6491], ["O", 0.3327, 0.7683, 0.9665], ["O", 0.629, 0.7201, 0.9234], ["O", 0.2287, 0.2892, 0.5459], ["Ti", 0.7971, 0.0306, 0.5626], ["O", 0.1103, 0.109, 0.568], ["O", 0.022, 0.2776, 0.9402], ["O", 0.808, 0.5844, 0.8268], ["O", 0.0959, 0.9659, 0.5183], ["O", 0.0045, 0.7967, 0.7469], ["O", 0.7117, 0.4643, 0.7437], ["Ti", 0.5883, 0.1394, 0.9167], ["O", 0.5614, 0.1929, 0.775], ["O", 0.6813, 0.5211, 0.5415], ["O", 0.493, 0.549, 0.514], ["Ti", 0.9324, 0.9702, 0.658], ["Ti", 0.2037, 0.8523, 0.6092], ["Ti", 0.8222, 0.8203, 0.5247], ["O", 0.3877, 0.3855, 0.4953], ["O", 0.6203, 0.7343, 0.7691], ["Ti", 0.8523, 0.4529, 0.8385], ["O", 0.4882, 0.1805, 0.5299], ["O", 0.273, 0.1181, 0.9428], ["Ti", 0.9148, 0.2304, 0.8084], ["Ti", 0.4362, 0.2443, 0.5734], ["O", 0.5921, 0.0921, 0.6785], ["O", 0.8065, 0.6503, 0.7399], ["O", 0.5936, 0.1202, 0.8486], ["O", 0.0149, 0.485, 0.6334], ["Ti", 0.5464, 0.1768, 0.7215], ["O", 0.6814, 0.7492, 0.8508], ["O", 0.3339, 0.1789, 0.5941], ["O", 0.4253, 0.2168, 0.7018], ["Ti", 0.977, 0.6577, 0.564], ["O", 0.0476, 0.9276, 0.6888], ["Ti", 0.8172, 0.7527, 0.6216], ["O", 0.848, 0.6544, 0.9706], ["Ti", 0.5382, 0.0772, 0.8007], ["Ta", 0.9672, 0.215, 0.6955], ["Ti", 0.566, 0.4976, 0.8441], ["O", 0.1897, 0.7548, 0.902], ["Ti", 0.1596, 0.2245, 0.9419], ["Ta", 0.0207, 0.9933, 0.5731], ["O", 0.4637, 0.067, 0.9084], ["O", 0.2149, 0.7748, 0.7192], ["O", 0.8245, 0.1289, 0.8277], ["O", 0.7586, 0.6197, 0.6357], ["Ti", 0.4236, 0.69, 0.6136], ["O", 0.7581, 0.3102, 0.538], ["O", 0.2297, 0.2342, 0.7379], ["O", 0.8831, 0.5541, 0.5693], ["O", 0.1682, 0.2192, 0.8086], ["Ti", 0.272, 0.7159, 0.8623], ["Ti", 0.389, 0.9836, 0.7229], ["Ti", 0.237, 0.985, 0.5242], ["O", 0.2302, 0.9283, 0.6508], ["O", 0.6049, 0.1174, 0.9695], ["O", 0.0924, 0.4948, 0.9564], ["O", 0.9558, 0.5655, 0.9102], ["Ti", 0.1417, 0.2989, 0.8502], ["O", 0.517, 0.5923, 0.968], ["O", 0.0038, 0.2629, 0.8449], ["O", 0.7517, 0.7072, 0.5116], ["O", 0.7367, 0.2263, 0.6339], ["O", 0.8569, 0.8444, 0.657], ["O", 0.7788, 0.9222, 0.8654], ["O", 0.1801, 0.0276, 0.7842], ["Ta", 0.9849, 0.4266, 0.9245], ["Ti", 0.6391, 0.1307, 0.6341], ["O", 0.9733, 0.7061, 0.8397], ["Ti", 0.5806, 0.0916, 0.5513], ["O", 0.8874, 0.7726, 0.5701], ["Ta", 0.1484, 0.4125, 0.6531], ["O", 0.2022, 0.1551, 0.6467], ["O", 0.3214, 0.9011, 0.4921], ["O", 0.3284, 0.3991, 0.8983], ["O", 0.1051, 0.6408, 0.5873], ["O", 0.2601, 0.8268, 0.8284], ["O", 0.649, 0.9738, 0.8062], ["O", 0.1856, 0.6225, 0.8316], ["O", 0.019, 0.5917, 0.7722], ["Ti", 0.7048, 0.3906, 0.9023], ["Ti", 0.848, 0.2536, 0.605], ["O", 0.5255, 0.9684, 0.5389], ["Ti", 0.6179, 0.6273, 0.5144], ["O", 0.16, 0.5431, 0.6753], ["Ti", 0.6357, 0.5725, 0.6556], ["Ti", 0.1933, 0.1983, 0.5926], ["Ti", 0.8801, 0.5141, 0.6295], ["O", 0.4858, 0.8099, 0.6013], ["O", 0.6168, 0.6222, 0.7041], ["O", 0.0468, 0.0301, 0.6299], ["O", 0.4476, 0.4244, 0.8419], ["O", 0.1977, 0.2128, 0.8874], ["O", 0.6975, 0.1065, 0.5239], ["O", 0.3718, 0.6824, 0.6654], ["O", 0.7097, 0.5001, 0.9404], ["O", 0.0025, 0.6473, 0.5147], ["Ti", 0.0838, 0.797, 0.7025], ["O", 0.8835, 0.9802, 0.6027], ["O", 0.2706, 0.0169, 0.8631], ["O", 0.5083, 0.7908, 0.8233], ["O", 0.297, 0.5311, 0.9699], ["O", 0.2664, 0.3414, 0.669], ["O", 0.5027, 0.0381, 0.7431], ["O", 0.5748, 0.5624, 0.7957], ["O", 0.8641, 0.1544, 0.5682], ["Ti", 0.8319, 0.7164, 0.8411], ["O", 0.1142, 0.1532, 0.9857], ["O", 0.3794, 0.6136, 0.8241], ["O", 0.4006, 0.2255, 0.867], ["O", 0.7078, 0.0756, 0.9048], ["O", 0.4161, 0.6886, 0.7488], ["Ti", 0.9453, 0.6742, 0.7425], ["O", 0.9409, 0.2302, 0.6409], ["O", 0.1581, 0.6891, 0.0003], ["O", 0.8547, 0.397, 0.8914], ["Ti", 0.051, 0.6009, 0.8232], ["O", 0.8731, 0.8443, 0.4766], ["O", 0.6721, 0.0347, 0.5953], ["Ta", 0.3354, 0.1154, 0.8932], ["O", 0.073, 0.8672, 0.5853], ["O", 0.8502, 0.2821, 0.7145], ["O", 0.1816, 0.9167, 0.9613], ["O", 0.1079, 0.4009, 0.894], ["O", 0.5655, 0.7495, 0.534], ["O", 0.8021, 0.7974, 0.7991], ["O", 0.2072, 0.4784, 0.6063], ["O", 0.2508, 0.5011, 0.5352], ["O", 0.8421, 0.456, 0.6739], ["Ti", 0.5303, 0.7656, 0.8778], ["O", 0.4091, 0.0365, 0.8122], ["O", 0.9097, 0.9772, 0.5329], ["O", 0.6928, 0.4305, 0.8503], ["O", 0.9866, 0.4819, 0.838], ["Ti", 0.448, 0.3382, 0.8937], ["Ti", 0.5949, 0.5839, 0.9278], ["Ti", 0.5922, 0.8425, 0.5692], ["Ti", 0.9231, 0.6879, 0.9311], ["Ti", 0.1372, 0.1562, 0.7643], ["O", 0.2654, 0.5684, 0.8921], ["Ti", 0.239, 0.6313, 0.5645], ["O", 0.8341, 0.7489, 0.8965], ["O", 0.0089, 0.6682, 0.695], ["O", 0.0279, 0.7629, 0.9535], ["O", 0.2787, 0.1067, 0.5107], ["Ta", 0.1948, 0.7793, 0.9556], ["O", 0.5847, 0.8864, 0.8921], ["O", 0.7505, 0.9016, 0.9504], ["O", 0.904, 0.4056, 0.9718], ["O", 0.2226, 0.4087, 0.8301], ["O", 0.4792, 0.2616, 0.9368], ["O", 0.9379, 0.6575, 0.626], ["O", 0.5339, 0.6094, 0.6244], ["O", 0.3812, 0.5979, 0.5741], ["O", 0.8398, 0.3946, 0.5975], ["O", 0.0817, 0.1197, 0.7086], ["Ti", 0.6802, 0.6087, 0.7495], ["O", 0.259, 0.9421, 0.5729], ["Ta", 0.8011, 0.4482, 0.5428], ["O", 0.8463, 0.3488, 0.8036], ["Ti", 0.3932, 0.4751, 0.5396], ["Ta", 0.2227, 0.4684, 0.9324], ["O", 0.0593, 0.3253, 0.6869], ["O", 0.1195, 0.312, 0.6061], ["O", 0.2285, 0.3325, 0.9577], ["O", 0.543, 0.1788, 0.5992], ["O", 0.2826, 0.0607, 0.7034], ["Ta", 0.3532, 0.7584, 0.7089], ["O", 0.8589, 0.4554, 0.4948], ["O", 0.339, 0.9047, 0.7606], ["O", 0.6253, 0.6169, 0.4637], ["O", 0.2297, 0.7061, 0.5233], ["Ti", 0.3124, 0.4956, 0.8485], ["Ti", 0.6669, 0.8234, 0.8065], ["O", 0.6488, 0.4383, 0.6636], ["Ta", 0.7249, 0.0473, 0.851], ["O", 0.4222, 0.8753, 0.6922], ["O", 0.6953, 0.7954, 0.6014], ["Ti", 0.4812, 0.6748, 0.7951], ["Ti", 0.1598, 0.4062, 0.5628], ["O", 0.0485, 0.4326, 0.5368], ["O", 0.5602, 0.4385, 0.9019], ["O", 0.6649, 0.2657, 0.9088], ["O", 0.3947, 0.7528, 0.8856], ["Ti", 0.2887, 0.2162, 0.6924], ["O", 0.9939, 0.2002, 0.7646], ["Ti", 0.7163, 0.8413, 0.9073], ["Ti", 0.0744, 0.6285, 0.646], ["O", 0.7243, 0.9082, 0.5405], ["O", 0.4355, 0.3818, 0.5747], ["Ti", 0.1553, 0.0365, 0.6705]]}, "structure_after_r2scan": {"lattice_angstrom": [[13.113, 0.0, 0.0], [0.0, 13.113, 0.0], [0.0, 0.0, 34.694]], "sites_fractional": [["In", 0.981, 0.9624, 0.4676], ["In", 0.2877, 0.2619, 0.486], ["In", 0.0192, 0.5205, 0.4838], ["In", 0.2663, 0.7639, 0.469], ["In", 0.4749, 0.9733, 0.4802], ["In", 0.7535, 0.2356, 0.4846], ["In", 0.4958, 0.4847, 0.4593], ["In", 0.7531, 0.7278, 0.4473], ["Sb", 0.1366, 0.3762, 0.4362], ["Sb", 0.3839, 0.1284, 0.4304], ["Sb", 0.1284, 0.8698, 0.4206], ["Sb", 0.3724, 0.6259, 0.4214], ["Sb", 0.6383, 0.355, 0.4271], ["Sb", 0.8817, 0.1289, 0.4309], ["Sb", 0.617, 0.881, 0.4259], ["Sb", 0.901, 0.6054, 0.4179], ["In", 0.0086, 0.2597, 0.3822], ["In", 0.2564, 0.0073, 0.3794], ["In", 0.001, 0.7499, 0.3744], ["In", 0.2415, 0.4939, 0.3792], ["In", 0.502, 0.2471, 0.3783], ["In", 0.7519, 0.0074, 0.3806], ["In", 0.5008, 0.7526, 0.377], ["In", 0.7493, 0.4946, 0.3784], ["Sb", 0.125, 0.125, 0.3307], ["Sb", 0.375, 0.375, 0.3307], ["Sb", 0.125, 0.625, 0.3307], ["Sb", 0.375, 0.875, 0.3307], ["Sb", 0.625, 0.125, 0.3307], ["Sb", 0.875, 0.375, 0.3307], ["Sb", 0.625, 0.625, 0.3307], ["Sb", 0.875, 0.875, 0.3307], ["In", 0.0, 0.0, 0.2835], ["In", 0.25, 0.25, 0.2835], ["In", 0.0, 0.5, 0.2835], ["In", 0.25, 0.75, 0.2835], ["In", 0.5, 0.0, 0.2835], ["In", 0.75, 0.25, 0.2835], ["In", 0.5, 0.5, 0.2835], ["In", 0.75, 0.75, 0.2835], ["Sb", 0.125, 0.375, 0.2362], ["Sb", 0.375, 0.125, 0.2362], ["Sb", 0.125, 0.875, 0.2362], ["Sb", 0.375, 0.625, 0.2362], ["Sb", 0.625, 0.375, 0.2362], ["Sb", 0.875, 0.125, 0.2362], ["Sb", 0.625, 0.875, 0.2362], ["Sb", 0.875, 0.625, 0.2362], ["In", 0.0, 0.25, 0.189], ["In", 0.25, 0.0, 0.189], ["In", 0.0, 0.75, 0.189], ["In", 0.25, 0.5, 0.189], ["In", 0.5, 0.25, 0.189], ["In", 0.75, 0.0, 0.189], ["In", 0.5, 0.75, 0.189], ["In", 0.75, 0.5, 0.189], ["Sb", 0.125, 0.125, 0.1417], ["Sb", 0.375, 0.375, 0.1417], ["Sb", 0.125, 0.625, 0.1417], ["Sb", 0.375, 0.875, 0.1417], ["Sb", 0.625, 0.125, 0.1417], ["Sb", 0.875, 0.375, 0.1417], ["Sb", 0.625, 0.625, 0.1417], ["Sb", 0.875, 0.875, 0.1417], ["In", 0.9888, 0.0105, 0.094], ["In", 0.2538, 0.2497, 0.0932], ["In", 0.0004, 0.4971, 0.0976], ["In", 0.2336, 0.7703, 0.096], ["In", 0.5047, 0.9944, 0.0927], ["In", 0.7453, 0.2555, 0.0906], ["In", 0.5121, 0.4877, 0.0937], ["In", 0.7358, 0.7636, 0.0944], ["Sb", 0.1186, 0.3753, 0.0488], ["Sb", 0.3847, 0.1279, 0.0442], ["Sb", 0.1189, 0.8991, 0.0466], ["Sb", 0.362, 0.6213, 0.0619], ["Sb", 0.6466, 0.394, 0.0375], ["Sb", 0.8631, 0.1221, 0.0398], ["Sb", 0.5985, 0.8537, 0.0414], ["Sb", 0.8795, 0.6344, 0.0558], ["In", 0.0083, 0.2443, 0.9991], ["In", 0.2395, 0.0347, 0.9957], ["In", 0.0076, 0.7463, 0.0034], ["In", 0.2034, 0.5474, 0.0119], ["In", 0.5301, 0.24, 0.9996], ["In", 0.72, 0.99, 0.9987], ["In", 0.4283, 0.6644, 0.9895], ["In", 0.8256, 0.5305, 0.9889], ["O", 0.899, 0.0753, 0.6739], ["O", 0.2764, 0.752, 0.5987], ["Ta", 0.3116, 0.9625, 0.8058], ["O", 0.5724, 0.6004, 0.8678], ["Ta", 0.7406, 0.361, 0.6858], ["O", 0.6344, 0.2502, 0.6835], ["O", 0.1112, 0.7638, 0.6501], ["O", 0.343, 0.7674, 0.9604], ["O", 0.6396, 0.7193, 0.9178], ["O", 0.221, 0.2887, 0.542], ["Ti", 0.8089, 0.0388, 0.5583], ["O", 0.0929, 0.1161, 0.5677], ["O", 0.049, 0.2811, 0.941], ["O", 0.8389, 0.5782, 0.8307], ["O", 0.1029, 0.9691, 0.5117], ["O", 0.9897, 0.816, 0.7447], ["O", 0.7077, 0.4355, 0.7291], ["Ti", 0.6143, 0.1398, 0.9236], ["O", 0.6058, 0.173, 0.761], ["O", 0.6893, 0.5346, 0.5424], ["O", 0.4955, 0.5523, 0.5159], ["Ti", 0.9384, 0.9636, 0.651], ["Ti", 0.1845, 0.8483, 0.6116], ["Ti", 0.8209, 0.8279, 0.5225], ["O", 0.3902, 0.3895, 0.4966], ["O", 0.6349, 0.7155, 0.7611], ["Ti", 0.8871, 0.4441, 0.8383], ["O", 0.4939, 0.1917, 0.5337], ["O", 0.3, 0.1205, 0.9411], ["Ti", 0.9391, 0.2193, 0.8129], ["Ti", 0.4434, 0.2513, 0.5774], ["O", 0.6281, 0.0646, 0.6722], ["O", 0.8093, 0.6239, 0.7341], ["O", 0.6196, 0.1093, 0.8353], ["O", 0.0216, 0.4912, 0.6337], ["Ti", 0.5684, 0.1457, 0.7116], ["O", 0.6991, 0.7409, 0.8423], ["O", 0.3335, 0.1871, 0.5928], ["O", 0.4301, 0.1583, 0.6976], ["Ti", 0.9911, 0.6827, 0.5649], ["O", 0.0486, 0.9334, 0.6891], ["Ti", 0.8088, 0.7542, 0.6182], ["O", 0.903, 0.6621, 0.9646], ["Ti", 0.5716, 0.0601, 0.7897], ["Ta", 0.9751, 0.2131, 0.6848], ["Ti", 0.6007, 0.4888, 0.8385], ["O", 0.2143, 0.7606, 0.8944], ["Ti", 0.1894, 0.2282, 0.9392], ["Ta", 0.0394, 0.9781, 0.5659], ["O", 0.4937, 0.0687, 0.9098], ["O", 0.2111, 0.779, 0.721], ["O", 0.8479, 0.1153, 0.8297], ["O", 0.7574, 0.6177, 0.6296], ["Ti", 0.4179, 0.7013, 0.6132], ["O", 0.7586, 0.3278, 0.5321], ["O", 0.2415, 0.2335, 0.7325], ["O", 0.8933, 0.5692, 0.567], ["O", 0.1912, 0.2238, 0.8046], ["Ti", 0.2923, 0.7144, 0.8557], ["Ti", 0.4018, 0.9995, 0.7155], ["Ti", 0.2424, 0.9823, 0.5222], ["O", 0.2368, 0.9154, 0.653], ["O", 0.63, 0.116, 0.9744], ["O", 0.1253, 0.4937, 0.9559], ["O", 0.9959, 0.5632, 0.9057], ["Ti", 0.1694, 0.2967, 0.8477], ["O", 0.5363, 0.579, 0.9613], ["O", 0.0308, 0.258, 0.8482], ["O", 0.7483, 0.7165, 0.5098], ["O", 0.7616, 0.2507, 0.6293], ["O", 0.8573, 0.847, 0.653], ["O", 0.8005, 0.9095, 0.8642], ["O", 0.2006, 0.03, 0.7833], ["Ta", 0.0128, 0.4267, 0.9253], ["Ti", 0.6573, 0.1539, 0.6359], ["O", 0.9869, 0.7132, 0.8546], ["Ti", 0.5908, 0.1026, 0.5529], ["O", 0.8744, 0.7763, 0.5698], ["Ta", 0.1601, 0.4135, 0.6505], ["O", 0.1996, 0.1455, 0.6434], ["O", 0.3347, 0.8994, 0.4941], ["O", 0.3732, 0.4076, 0.8992], ["O", 0.1099, 0.6375, 0.5903], ["O", 0.2944, 0.8282, 0.8224], ["O", 0.6768, 0.953, 0.7998], ["O", 0.1891, 0.6423, 0.8274], ["O", 0.0079, 0.6248, 0.7794], ["Ti", 0.7359, 0.3884, 0.902], ["Ti", 0.8673, 0.2596, 0.5961], ["O", 0.5306, 0.9785, 0.5414], ["Ti", 0.6188, 0.6339, 0.5145], ["O", 0.1673, 0.5432, 0.6746], ["Ti", 0.6335, 0.5664, 0.6472], ["Ti", 0.1905, 0.1979, 0.5884], ["Ti", 0.889, 0.5225, 0.6221], ["O", 0.4798, 0.8194, 0.5993], ["O", 0.6156, 0.6044, 0.6974], ["O", 0.0698, 0.9861, 0.6241], ["O", 0.4847, 0.4124, 0.8392], ["O", 0.2279, 0.2113, 0.8847], ["O", 0.695, 0.114, 0.5196], ["O", 0.3681, 0.703, 0.665], ["O", 0.7394, 0.5074, 0.937], ["O", 0.0147, 0.6603, 0.5164], ["Ti", 0.0801, 0.8023, 0.7047], ["O", 0.9013, 0.9936, 0.5968], ["O", 0.3095, 0.0175, 0.8588], ["O", 0.5276, 0.78, 0.8153], ["O", 0.3168, 0.5431, 0.9664], ["O", 0.2743, 0.332, 0.6653], ["O", 0.5322, 0.0144, 0.7353], ["O", 0.5933, 0.5474, 0.7889], ["O", 0.8665, 0.1666, 0.5571], ["Ti", 0.8453, 0.7122, 0.8408], ["O", 0.1408, 0.1545, 0.9825], ["O", 0.3977, 0.6036, 0.8179], ["O", 0.4306, 0.2253, 0.8671], ["O", 0.7159, 0.0692, 0.9], ["O", 0.4234, 0.7032, 0.7446], ["Ti", 0.9306, 0.6919, 0.7464], ["O", 0.9623, 0.2216, 0.6304], ["O", 0.1601, 0.6932, 0.9905], ["O", 0.8865, 0.3954, 0.8906], ["Ti", 0.0583, 0.6119, 0.8277], ["O", 0.87, 0.8461, 0.4736], ["O", 0.6947, 0.0654, 0.5931], ["Ta", 0.3657, 0.1144, 0.8923], ["O", 0.0605, 0.8341, 0.576], ["O", 0.8529, 0.2706, 0.7042], ["O", 0.2026, 0.9249, 0.9552], ["O", 0.142, 0.398, 0.8939], ["O", 0.5622, 0.7585, 0.532], ["O", 0.827, 0.7705, 0.7909], ["O", 0.2161, 0.4752, 0.6047], ["O", 0.25, 0.5052, 0.5339], ["O", 0.8387, 0.4479, 0.663], ["Ti", 0.552, 0.7587, 0.8713], ["O", 0.4363, 0.0351, 0.8011], ["O", 0.9185, 0.9724, 0.5286], ["O", 0.7243, 0.4216, 0.8489], ["O", 0.0208, 0.4763, 0.8343], ["Ti", 0.4854, 0.3338, 0.8937], ["Ti", 0.6185, 0.5793, 0.9225], ["Ti", 0.5868, 0.8503, 0.5676], ["Ti", 0.9578, 0.6942, 0.9173], ["Ti", 0.1518, 0.154, 0.7616], ["O", 0.2879, 0.5646, 0.8851], ["Ti", 0.237, 0.6358, 0.5633], ["O", 0.8323, 0.735, 0.8964], ["O", 0.0102, 0.6699, 0.7002], ["O", 0.0473, 0.7827, 0.9399], ["O", 0.2804, 0.1055, 0.5132], ["Ta", 0.207, 0.7878, 0.948], ["O", 0.6033, 0.8826, 0.8841], ["O", 0.7545, 0.9009, 0.9505], ["O", 0.9296, 0.4194, 0.9697], ["O", 0.259, 0.405, 0.8297], ["O", 0.5099, 0.2603, 0.9379], ["O", 0.9389, 0.6626, 0.6269], ["O", 0.5288, 0.6193, 0.6211], ["O", 0.3757, 0.6062, 0.5742], ["O", 0.8672, 0.3993, 0.5887], ["O", 0.0811, 0.1256, 0.7063], ["Ti", 0.6834, 0.5784, 0.7406], ["O", 0.213, 0.9539, 0.5732], ["Ta", 0.8104, 0.4616, 0.5389], ["O", 0.8742, 0.3397, 0.8045], ["Ti", 0.3932, 0.4788, 0.5398], ["Ta", 0.2531, 0.4678, 0.9273], ["O", 0.0639, 0.3275, 0.6817], ["O", 0.1247, 0.3137, 0.604], ["O", 0.2616, 0.3345, 0.9551], ["O", 0.5488, 0.1867, 0.6039], ["O", 0.2688, 0.0547, 0.7033], ["Ta", 0.3509, 0.7813, 0.7088], ["O", 0.8654, 0.4761, 0.4912], ["O", 0.3511, 0.909, 0.7518], ["O", 0.6242, 0.6182, 0.464], ["O", 0.2284, 0.7118, 0.5225], ["Ti", 0.3546, 0.4854, 0.8463], ["Ti", 0.6876, 0.8046, 0.7961], ["O", 0.6439, 0.4311, 0.6501], ["Ta", 0.7425, 0.0332, 0.8477], ["O", 0.4223, 0.8931, 0.6849], ["O", 0.6882, 0.803, 0.6012], ["Ti", 0.498, 0.6684, 0.7871], ["Ti", 0.1603, 0.4078, 0.5602], ["O", 0.0485, 0.4365, 0.535], ["O", 0.5937, 0.4342, 0.9002], ["O", 0.6985, 0.2642, 0.9128], ["O", 0.4189, 0.7428, 0.8799], ["Ti", 0.291, 0.2029, 0.6869], ["O", 0.0135, 0.1864, 0.7711], ["Ti", 0.729, 0.8411, 0.9066], ["Ti", 0.0697, 0.628, 0.6508], ["O", 0.7276, 0.9189, 0.5405], ["O", 0.4339, 0.389, 0.5763], ["Ti", 0.1584, 0.0257, 0.6693]]}, "definitions": "The barrier for holes is the channel's valence edge less the insulator's, and that for electrons is the insulator's conduction edge less the channel's. By our own rule, the glass's valence edge passes over one filled level for every 20 anions, which in oxides usually puts it 0.2 to 0.7 eV under the highest, and with nitrogen can put it further. Its conduction edge passes over up to as many empty levels that are spread over fewer than ten atoms.", "notes_on_the_results": {"caveats": ["The channel has next to no gap in this calculation, and any that the real one has would lower the barrier for electrons."]}, "run_times": ["r²SCAN and HSE06 on the channel's crystal in our DFT code (8 atoms): 59 s on 16 vCPUs (AMD EPYC).", "melt, quench and vibrations of the glass with PET-MAD, 6 runs (93 atoms): 1,829 to 2,070 s each on 4 vCPUs (AMD EPYC).", "r²SCAN relaxation of the glass in our DFT code, 6 runs (93 atoms): 192 to 493 s each on 16 vCPUs (AMD EPYC, Intel Xeon).", "levels of the glass in our DFT code, once with HSE06 and twice with dielectric-dependent PBE0, 6 runs (93 atoms): 245 to 669 s each on 16 vCPUs (AMD EPYC, Intel Xeon).", "melt and quench of the insulator on the channel with PET-MAD, 10 runs (286 atoms): 699 to 1,769 s each on 16 vCPUs (AMD EPYC, Intel Xeon).", "r²SCAN relaxation of the stack in our DFT code, 10 runs (286 atoms): 529 to 2,100 s each on 16 vCPUs (AMD EPYC, Intel Xeon)."]}